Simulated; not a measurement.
{"step": "Ti(CH3CH(CH2)CH3)(CH3)Cl2* → Ti(CH3C(CH2)CH3)(CH3)Cl2* + H*", "abbreviations": {"CH3CH(CH2)CH3": "isobutyl, C4H9"}, "face": "Al₃Ti(110)", "about": "Part of a network of reactions for the thermal atomic layer deposition of Al3Ti on itself. The slab was cut from the crystal at rev-vdW-DF2's lattice (a = 3.833, c = 8.610 Å), and is 8.1 Å thick, with its lowest 57% of atoms held and Al outermost. In rev-vdW-DF2 it had the lowest surface energy of 23 endings of 9 low-index faces that aren't polar, each in its smallest cell, at chemical potentials midway between those of the film's equilibria with its two neighbouring solids. In rev-vdW-DF2's tests of this slab with Cl, CO and an adatom, a finer k-mesh than the energies' moved an energy of adsorption by up to 0.03 eV (1.9%), a wider cell (where the site was the same) by 0.007 eV (0.5%), and more held layers by 0.07 eV (4.5%), where the percentages are of those energies' mean size.", "method": "Plane-wave PAW DFT in our DFT code. rev-vdW-DF2 made the structures and vibrations, from starts that learned potentials proposed, and r²SCAN+rVV10, optB88-vdW and RPBE are single points on those structures. optB88-vdW is close kin to rev-vdW-DF2, so their agreement shows little, and RPBE has no dispersion, so it binds large fragments too weakly. A star marks what is adsorbed. Each fragment is alone in its cell on a clean face, where a film that grows is crowded and rough. Energies are electronic, with no zero-point energy unless they say so. The slab is Al66Ti18, with its lowest 48 atoms held, in a cell of 1.40 nm² by 27.5 Å, with a dipole correction. Its k-mesh is 2×2 shifted for structures and 3×3 shifted for energies, which are extrapolated from a Gaussian smearing of 0.2 eV. Each energy had a search for lower electronic states. rev-vdW-DF2's also tested for a magnet, and the other methods have spin only where it found one. Wavenumbers are with the slab held still, so by the reduced mass the stretch of a bond to one of its atoms is too low, by up to about half where that atom is much the lighter. Reactants and products are each at their lowest found, and apart, from runs that aren't among those timed here. Atoms count as bonded within 1.22 times the sum of their covalent radii plus 0.1 Å, and hollows of different stacking aren't told apart.", "search": "The learned potential PET-MAD began 18 scans and 40 guesses with the bonds half made, and refined the lowest, which it also tried at 24 other places. Another learned potential climbed from 32 copies of the lowest tops. DFT tried 3 of the lowest paths, and a lower one may exist. Moves between sites and conformers are taken to be faster than the step. One calculator jumped between all these structures, which is the likely cause of any warning on its trajectory's energy.", "known_errors": ["Against 15 barriers of small molecules on Ru, Rh, Ir and NiAl, derived from measurements (three are those of functionals that match molecular beams, one of them RPBE), the mean absolute error was 0.41 eV (46% of the mean size) in rev-vdW-DF2, 0.50 (55%) in r²SCAN+rVV10, 0.35 (39%) in optB88-vdW and 0.16 (18%) in RPBE. On average rev-vdW-DF2 put the 7 from the gas 0.56 eV (77%) too low, the 5 splittings on the surface 0.29 eV (31%) too low and the 3 recombinations 0.28 eV (22%) too high. In rev-vdW-DF2, 29 differences between them of over 0.2 eV (0.87 on average) were 58% off, and 86% had the right sign. So rev-vdW-DF2 missed our pass mark (0.2 eV and 25%, with differences under 50% off and 85% right in sign). RPBE met it. Trends between faces are barely tested. No measured case had a halogen, a precursor or a large ligand, or was on Mo or a silicide.", "In all 26 whole reactions that were checked against tabulated enthalpies (of metal halides, carbonyls and RuO₄), all four methods put the way from the gaseous precursor to the film too far uphill, by a mean 1.6 to 1.9 eV a molecule (47% to 57% of the mean size). Their spread doesn't show this error, and how it's shared among the steps is unknown.", "A random 162 steps were searched again on PET-MAD alone, about three times as hard and from another seed. In rev-vdW-DF2 its top was over 0.1 eV lower (about 14% of a typical barrier) in 24, and that much higher in 11. Only 10 of the lower ones were converged saddles that lead to the products, and those were at most 0.5 eV lower.", "As a test of the program alone, VASP made r²SCAN+rVV10 single points on the same structures for 1099 steps of smaller fragments without spin. Its barriers differed from our DFT code's by a mean 0.004 eV (0.6% of their mean size), and by at most 0.03."], "outcome": "The top is a saddle that was converged on DFT's forces, with a negative curvature along its mode. DFT relaxations from its two sides gave the structures before and after it. Those could stop at 0.05 eV/Å, so either may be a shelf and no true minimum.", "top_above_the_reactants_eV": {"rev-vdW-DF2": 0.92, "r²SCAN+rVV10": 0.83, "optB88-vdW": 0.91, "RPBE": 0.92, "range": "0.09 eV, 10% of their mean size (0.09 eV without RPBE)"}, "reaction_energy_eV": {"rev-vdW-DF2": 0.42, "r²SCAN+rVV10": 0.44, "optB88-vdW": 0.43, "RPBE": 0.71, "range": "0.29 eV, 58% of their mean size (0.02 eV without RPBE)", "signs": "agree"}, "rates": {"about": "By transition-state theory, at kT/h over the highest in free energy of the top and the two sides, with no tunnelling, diffusion or count of equivalent paths. Where two fragments meet, a constant is per site, and is to be multiplied by both coverages. The adsorbate's atoms vibrate harmonically on a rigid slab, with imaginary modes and those under 50 cm⁻¹ raised to that, which understates the entropy of what is loosely bound.", "°C": [200, 300, 400], "forward": {"rev-vdW-DF2_zero_point_change_to_the_top_eV": -0.13, "rev-vdW-DF2_prefactor_over_the_top_at_300_°C_per_s": "5.8e+12", "log10_rate_constant_per_s": {"rev-vdW-DF2": [4.3, 5.8, 6.9], "r²SCAN+rVV10": [5.2, 6.6, 7.6], "optB88-vdW": [4.4, 5.9, 7.0], "RPBE": [4.3, 5.9, 7.0], "range": [0.9, 0.8, 0.7], "range_without_RPBE": [0.9, 0.8, 0.7]}}, "backward": {"rev-vdW-DF2_zero_point_change_to_the_top_eV": 0.03, "rev-vdW-DF2_prefactor_over_the_top_at_300_°C_per_s": "4.0e+13", "log10_rate_constant_per_s": {"rev-vdW-DF2": [7.8, 8.9, 9.6], "r²SCAN+rVV10": [9.0, 9.9, 10.5], "optB88-vdW": [8.0, 9.0, 9.8], "RPBE": [11.0, 11.5, 11.8], "range": [3.2, 2.6, 2.2], "range_without_RPBE": [1.2, 1.0, 0.9]}}}, "in_rev-vdW-DF2": {"apart": {"Ti(CH3CH(CH2)CH3)(CH3)Cl2*": "Ti to 4 Al and 1 Ti; C to 1 Al (×2); Cl to 1 Al (×2)", "Ti(CH3C(CH2)CH3)(CH3)Cl2*": "Ti to 4 Al and 1 Ti; C to 1 Al (×3); Cl to 1 Al (×2)", "H*": "H to 2 Al and 1 Ti"}, "along_the_path": {"before": {"eV_against_the_top_on_the_structures_mesh": -0.06, "parting_C5–H6_Å": 1.23, "bonded": "Ti to 4 Al and 1 Ti; C to 1 Al; Cl to 1 Al (×2)"}, "top": {"eV_against_the_top_on_the_structures_mesh": 0.0, "parting_C5–H6_Å": 1.52, "bonded": "Ti to 4 Al and 1 Ti; H to 1 Al; C to 1 Al; Cl to 1 Al (×2)"}, "after": {"eV_against_the_top_on_the_structures_mesh": -0.59, "parting_C5–H6_Å": 2.87, "bonded": "Ti to 4 Al and 1 Ti; H to 1 Al; C to 1 Al; Cl to 1 Al (×2)"}}, "at_the_top": {"bonds_to_the_slab_Å": {"Ti1–Al(s)": [2.84, 2.85, 3.13, 3.15], "Ti1–Ti(s)": [2.99], "H6–Al(s)": [1.91], "C15–Al(s)": [2.07], "Cl19–Al(s)": [2.37], "Cl20–Al(s)": [2.3]}, "own_bonds_Å": {"Ti1–C2": 2.37, "Ti1–C5": 2.63, "C2–C5": 1.42, "Ti1–H6": 1.88, "C5–C7": 1.52, "C5–C11": 1.52, "Ti1–C15": 2.46, "Ti1–H17": 2.13, "Ti1–Cl19": 2.49, "Ti1–Cl20": 2.54}, "bader_charge_e": -1.54, "bader_charges_e": {"Ti1": 1.35, "C2": -0.23, "C5": -0.03, "C7": 0.03, "C11": 0.02, "C15": -0.76, "Cl19": -0.78, "Cl20": -0.8}, "work_function_eV": {"clean": 4.3, "with_it": 4.02}, "d_band_centre_of_the_bonded_atoms_when_clean_eV": 1.23, "moment_of_the_cell_μB": 0.38, "largest_move_of_a_slab_atom_Å": 0.18, "wavenumbers_cm-1": "492i 50 66 74 96 107 129 137 158 167 183 191 203 211 219 240 259 263 278 294 385 397 403 448 562 586 608 729 755 824 891 917 945 1003 1017 1104 1216 1237 1325 1346 1355 1363 1394 1421 1422 1424 1435 1445 1481 2880 2917 2932 2941 2972 2984 2985 3036 3040 3042 3125", "structure_Å": "Ti1 0.00 0.00 1.71; C2 0.58 -0.47 3.96; H3 1.02 0.45 4.32; H4 -0.31 -0.80 4.52; C5 1.41 -1.46 3.38; H6 1.23 -1.41 1.87; C7 1.03 -2.92 3.53; H8 1.49 -3.54 2.74; H9 1.42 -3.28 4.50; H10 -0.05 -3.08 3.52; C11 2.91 -1.24 3.38; H12 3.29 -1.45 4.40; H13 3.19 -0.21 3.13; H14 3.42 -1.93 2.69; C15 -1.86 -1.54 2.16; H16 -2.87 -1.10 2.18; H17 -1.33 -1.05 3.00; H18 -1.94 -2.60 2.47; Cl19 -1.64 1.73 2.44; Cl20 1.68 1.83 2.26; Ti(s) -0.07 0.23 -1.27; Al(s) -1.47 -1.87 0.15; Al(s) 1.30 2.34 0.05; Al(s) 1.30 -1.89 0.02; Al(s) -1.46 2.29 0.15"}}, "notes": ["Past the top further bonds part, to give TiH(CH3)Cl2* + CH3C(CH2)CH3*, so the path doesn't end at the equation's products, and any backward rate follows only from detailed balance."], "doubts": ["Some of these results are doubtful; see the notes after them."], "notes_on_the_results": {"doubts": ["The top has a moment in r²SCAN+rVV10 that differs from rev-vdW-DF2's by over 2 μB, so that energy may include the slab's own magnetism."]}, "run_times": ["a search for a fragment's poses with the learned potential PET-MAD (104 atoms): 1,602 s on 16 vCPUs (Intel Xeon).", "a search for a step's saddles with the learned potential PET-MAD (104 atoms): 969 s on 16 vCPUs (AMD EPYC).", "rev-vdW-DF2 search for a saddle and its ends in our DFT code, with the learned potential PET-MAD choosing the steps (104 atoms): 4,690 s on 16 vCPUs (Intel Xeon).", "rev-vdW-DF2 relaxation of a slab in our DFT code (84 atoms): 22 s on 16 vCPUs (AMD EPYC).", "rev-vdW-DF2 single point on a slab in our DFT code, with a search for lower electronic states, 2 runs (84 atoms): 15 to 220 s each on 16 vCPUs (AMD EPYC).", "r²SCAN+rVV10 single point on a slab in our DFT code, with a search for lower electronic states (84 atoms): 85 s on 16 vCPUs (AMD EPYC).", "optB88-vdW single point on a slab in our DFT code, with a search for lower electronic states (84 atoms): 29 s on 16 vCPUs (AMD EPYC).", "RPBE single point on a slab in our DFT code, with a search for lower electronic states (84 atoms): 21 s on 16 vCPUs (AMD EPYC).", "searches for saddles and their ends with a learned potential, and not DFT (104 atoms): 25 s on one shared H100.", "rev-vdW-DF2 single point on a slab in our DFT code, with a search for lower electronic states (104 atoms): 323 s on 32 vCPUs (Intel Xeon).", "r²SCAN+rVV10 single point on a slab in our DFT code, with a search for lower electronic states (104 atoms): 1,428 s on 32 vCPUs (Intel Xeon).", "optB88-vdW single point on a slab in our DFT code, with a search for lower electronic states (104 atoms): 181 s on 32 vCPUs (Intel Xeon).", "RPBE single point on a slab in our DFT code, with a search for lower electronic states (104 atoms): 137 s on 32 vCPUs (Intel Xeon).", "rev-vdW-DF2 force constants of an adsorbate by finite differences in our DFT code, 4 runs (104 atoms): 631 to 1,462 s each on 16 vCPUs (AMD EPYC, Intel Xeon)."]}